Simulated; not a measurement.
{"formula": "Ag5AsSe4", "space_group": "P1", "property": "Seebeck coefficient against doping and temperature", "of": {"carriers": "electrons"}, "method": {"name": "Boltzmann equation at a constant relaxation time, on r²SCAN's bands with spin–orbit coupling and without rVV10", "program": "The DFT code and BoltzTraP2 26.3.1", "known_error": "In our only tests with gaps over 1 eV in r²SCAN, on three oxides and TiCoSb, whose gaps reach 2.2 eV, it fell short of all 14 measured coefficients, typically by a third."}, "notes": ["BoltzTraP2 interpolated the bands from 618 k-points that symmetry leaves distinct, and misses further points near the edges by about 1 meV.", "Each mass is that of one parabolic band with as many electrons and the same conductivity or Seebeck coefficient. Those are of the electrons alone, and count the undoped crystal's own among them.", "The values without an axis are for grains of all orientations side by side. In so low a symmetry the axes are the conductivity's principal ones, which are found anew at each doping and temperature.", "While one sign of carrier conducts, the coefficient depends on how the relaxation time changes with energy, and not on its length. The second set of values has scattering in proportion to the density of states, which in doped crystals missed measurements by more, nearly always falling short, and sometimes had the wrong sign.", "Doping only moves the Fermi level in the static crystal's bands, which is crude at 10²¹ per cm³. Phonon drag and polarons are left out, and whether the crystal can be so doped or so heated isn't calculated.", "The remaining notes are on the crystal's structure and ground state.", "r²SCAN+rVV10 puts Cu's and Ag's filled d levels too high, so such a compound's gap is typically 0.6 to 1.1 eV too narrow, and can close."], "caution": "Some of these results are doubtful; see the notes after them.", "values": {"net_doping_per_cm3": [1e+18, 1e+19, 1e+20, 1e+21], "seebeck_coefficient_microvolt_per_K": {"300 K": [-456, -263, -105, -53], "600 K": [-571, -375, -199, -88], "900 K": [-622, -452, -265, -114]}, "seebeck_coefficient_with_scattering_by_density_of_states_microvolt_per_K": {"300 K": [-393, -205, -56, -7], "600 K": [-488, -292, -111, -9], "900 K": [-537, -352, -164, -27]}, "seebeck_coefficient_by_axis_microvolt_per_K": {"best conducting": {"300 K": [-452, -259, -102, -52], "600 K": [-565, -369, -193, -88], "900 K": [-621, -447, -261, -116]}, "second": {"300 K": [-462, -267, -107, -43], "600 K": [-573, -376, -198, -75], "900 K": [-621, -446, -257, -100]}, "third": {"300 K": [-457, -264, -108, -66], "600 K": [-583, -388, -215, -105], "900 K": [-626, -473, -287, -129]}}, "conductivity_over_relaxation_time_1e18_per_ohm_m_s": {"300 K": [0.064, 0.63, 5.8, 42], "600 K": [0.056, 0.56, 5.3, 38], "900 K": [0.05, 0.47, 4.5, 34]}, "conductivity_over_relaxation_time_by_axis_1e18_per_ohm_m_s": {"best conducting": {"300 K": [0.091, 0.9, 8.1, 53], "600 K": [0.077, 0.76, 7.1, 49], "900 K": [0.066, 0.62, 5.9, 44]}, "second": {"300 K": [0.064, 0.64, 6.1, 42], "600 K": [0.058, 0.58, 5.5, 37], "900 K": [0.051, 0.48, 4.6, 32]}, "third": {"300 K": [0.036, 0.36, 3.3, 30], "600 K": [0.033, 0.33, 3.2, 28], "900 K": [0.032, 0.3, 2.9, 26]}}, "undoped_seebeck_coefficient_microvolt_per_K": {"600 K": -428, "900 K": -345}, "undoped_seebeck_coefficient_with_scattering_by_density_of_states_microvolt_per_K": {"600 K": -707, "900 K": -477}, "undoped_seebeck_coefficient_by_axis_microvolt_per_K": {"best conducting": {"600 K": -218, "900 K": -196}, "second": {"600 K": -810, "900 K": -583}, "third": {"600 K": -387, "900 K": -337}}, "undoped_conductivity_over_relaxation_time_1e18_per_ohm_m_s": {"600 K": 0.00024, "900 K": 0.014}, "undoped_conductivity_over_relaxation_time_by_axis_1e18_per_ohm_m_s": {"best conducting": {"600 K": 0.00034, "900 K": 0.019}, "second": {"600 K": 0.00021, "900 K": 0.012}, "third": {"600 K": 0.00016, "900 K": 0.0096}}, "undoped_carriers_of_each_sign_per_cm3": {"600 K": 3000000000000000.0, "900 K": 2.1e+17}, "fermi_level_above_the_conduction_band_bottom_eV": {"300 K": [-0.07, -0.01, 0.09, 0.29], "600 K": [-0.2, -0.08, 0.06, 0.28], "900 K": [-0.37, -0.19, 0.0, 0.25]}, "conductivity_mass_in_electron_masses": {"300 K": [0.44, 0.45, 0.48, 0.67], "600 K": [0.5, 0.5, 0.54, 0.74], "900 K": [0.6, 0.6, 0.63, 0.83]}, "seebeck_mass_in_electron_masses": {"300 K": [0.75, 0.75, 0.82, 1.8], "600 K": [0.91, 0.92, 1.0, 1.5], "900 K": [1.1, 1.1, 1.2, 1.4]}, "highest_power_factor_over_relaxation_time_1e10_W_per_m_K2_s": {"300 K": 12, "600 K": 31, "900 K": 47}, "doping_at_that_power_factor_per_cm3": {"300 K": 8e+20, "600 K": 7e+20, "900 K": 6e+20}, "seebeck_coefficient_at_that_power_factor_microvolt_per_K": {"300 K": -59, "600 K": -107, "900 K": -144}, "with_a_coefficient_of_at_least_100_microvolt_per_K": {"highest_power_factor_over_relaxation_time_1e10_W_per_m_K2_s": {"300 K": 6.4}, "doping_at_that_power_factor_per_cm3": {"300 K": 1e+20}, "seebeck_coefficient_at_that_power_factor_microvolt_per_K": {"300 K": -101}}, "gap_of_these_bands_eV": 1.06}, "structure": {"cell": {"a": 4.361, "b": 6.647, "c": 7.8, "alpha": 94.12, "beta": 91.54, "gamma": 80.26}, "sites": [["Ag", "1a", 0, 0, 0], ["Ag", "1a", -0.3231, 0.2963, 0.6479], ["Ag", "1a", 0.2505, 0.983, 0.6653], ["Ag", "1a", 1.1072, 0.5625, 0.8159], ["Ag", "1a", 0.4352, -0.0041, 0.2994], ["As", "1a", 0.1121, 0.5599, 0.3138], ["Se", "1a", -0.0777, 0.2426, 0.3501], ["Se", "1a", 0.4154, 0.2237, 0.9179], ["Se", "1a", 0.8449, 0.7511, 0.5593], ["Se", "1a", 0.7465, 0.7, 0.0988]], "relaxed_in": "r²SCAN+rVV10", "starting_structure": "a calculated one from the Alexandria database"}, "ground_state": {"method": "r²SCAN+rVV10", "program": "dft", "energy_above_hull_meV_per_atom": 28, "magnetic_order": "none"}, "notes_on_the_results": {"notes": ["The undoped crystal's own electrons and holes change the coefficient by 10 μV/K or more up to 10¹⁸ per cm³ at 900 K, and the second set's often at heavier doping and lower temperature too. Those values hang on the gap, and on giving electrons and holes the same relaxation time. r²SCAN usually makes a gap too narrow. HSE06 gives these bands a gap of 1.52 eV.", "The bands have a gap of 1.06 eV, against a gap of 1.08 eV without spin–orbit coupling.", "Within 0.3 eV of their bottom, the conduction bands have minima at the zone-boundary point k = (0.5, 0.5, −0.5) (one valley), at the zone-boundary point k = (0, 0.5, 0) (one valley, 0.01 eV higher), at a point near k = (0.02, 0.05, 0.04) (2 valleys, in one spin–orbit branch, 0.15 eV higher) and at a point near k = (−0.49, 0.08, 0.17) (2 valleys, 0.23 eV higher). Here k is in the reciprocal axes of the conventional cell. Valleys with a barrier of under 15 meV between them count as one. Where the coupling parts the spins, a valley that is named for a point may lie beside it.", "The undoped values hang on the gap, and the coefficient above all on the assumption that electrons and holes have the same relaxation time. At 600 K they hold only for a perfect crystal, since a real one's defects can outnumber so few carriers. At 600 K the coefficient can be tens of μV/K off, since the sums count no state over 18 kT from the Fermi level. At 300 K the gap is too wide for the sums to give them.", "The highest power factor is sought among the dopings of 10¹⁷ to 10²¹ per cm³ that give the coefficient the carriers' own sign, and leave the Fermi level within 0.5 eV of the gap. At 300 K its coefficient is under 100 μV/K in size, so the carriers' own conduction of heat would leave a poor thermoelectric.", "The remaining notes are on the crystal's structure and ground state.", "The crystal's relaxation moved far from the starting structure."]}, "run_times": {"this_property": ["r²SCAN single point (10 atoms, 48 k-points): 17 s on 4 vCPUs (AMD EPYC).", "r²SCAN single point (10 atoms, 180 k-points): 20 s on 16 vCPUs (AMD EPYC).", "r²SCAN single point with band energies (10 atoms, 48 k-points, bands at 154 k-points): 18 s on 16 vCPUs (AMD EPYC).", "r²SCAN single point with band energies, 3 runs (10 atoms, 48 k-points): from 20 s (bands at 15 k-points) to 31 s (bands at 44 k-points) on 4 vCPUs (AMD EPYC), summing to 78 s.", "r²SCAN+SOC single point with band energies, 5 runs (10 atoms, 48 k-points): from 73 s (bands at 149 k-points) to 2.1 min (bands at 148 k-points) on 16 vCPUs (Intel Xeon), summing to 7.6 min.", "BoltzTraP2, band interpolation and Boltzmann transport (10 atoms, 14 bands, 618 irreducible k-points): 9 s on 4 vCPUs (Intel Xeon).", "BoltzTraP2, band interpolation and search for valleys (10 atoms, 14 bands, 618 irreducible k-points): 5 s on 4 vCPUs (Intel Xeon).", "Together these used 2.3 vCPU-hours."]}}